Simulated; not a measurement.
{"material": "Y₃Si₅ on InAlP₂(110)", "family": "semiconductors under one contact", "design": {"semiconductor": "InAlP2", "face": "(110)", "contact": "Y3Si5"}, "name": "Y₃Si₅ on InAlP₂(110)", "semiconductor": "InAlP2", "semiconductor_face": "(110)", "contact": "Y3Si5", "contact_structure": "AlB₂ type with ordered vacancies", "contact_space_group": "P-62m", "spin": "none, so any magnetic order is left out", "terminating_element": null, "segregated_element": null, "method": "Periodic cells of alternating semiconductor and contact, each with two interfaces and its own orientation of the contact, which takes the strain. The learned potential PET-MAD chose each cell's endings and arrangement. Our DFT code then relaxed all but the semiconductor's middle in r²SCAN (PAW, 480 eV). A barrier joins r²SCAN's Fermi level to the bulk's HSE06 band edges through the electrostatic potential in that middle, with spin–orbit coupling in the valence edge. It and the interface energy are means of the cell's two interfaces. The interface energy is against the bulk semiconductor and the strained contact, whose strain energy is the learned potential's, at the chemical potentials given, which are in the middle of any range that is left free, and against the pure element for any added atoms. That with no reservoir has each cell at the potentials that favour it least, of those that the two crystals allow with the difference between the two mixed elements held as given. A relaxation has settled once its forces are under 0.12 eV/Å and the next step promises under 0.03 eV, or once they are under 0.35 eV/Å and two steps have gained under 0.03 eV.", "check_against_measurements": {"summary": "The calculated electron barriers were compared with 84 published values, for cleanly laid metals and a few silicides on 16 semiconductors, and their difference between two semiconductors under one contact was 0.42 eV off (root mean square), or 0.38 eV without two partly finished cases. Diamond, SiC, GaN and ZnO were then set aside, as their barriers had been 0.6 to 1.2 eV off in separate checks of changing the contact, and on the other eleven it was 0.30 eV off, against 0.58 eV for predicting none, with barriers that were 0.16 eV too low on average, and nearly 0.4 eV on ZnS, ZnTe and CdTe. The difference between two contacts on one III–V crystal was worse than predicting none, and so was that between two nitrides or other such compounds on Si or Ge. On Ge, counting a later comparison, six of the seven contacts that were calculated under 0.35 eV measure 0.49 to 0.60. The ordered alloys, InAs, GaSb, AlSb, AlP, BP, BAs, BeTe, CdSe, the polar faces of CdS, compound contacts on any of these but Si and Ge, hole barriers, interface energies and the effect of changing the face are unchecked.", "properties": {"electron barrier": {"bar": "missed, with an error in a change of 0.42 eV, against a bar of 0.40 and 1.50 for predicting no change, once two partly finished cases are counted", "least_change_taken_as_resolved": "0.45 eV"}}, "failed": {"a barrier's change between two contacts on one III–V crystal": "an error in a change of 0.22 eV, against a bar of 0.40 and 0.17 for predicting no change", "a barrier's change between two nitrides or other such compounds on Si or Ge": "an error in a change of 0.36 eV, against a bar of 0.40 and 0.26 for predicting no change"}}, "notes": ["every interface is clean and at 0 K; the search lets the outer 3 to 4 Å of each crystal mix, which for a reactive metal can take up most or all of the contact, as that may be only 11 Å thick", "the search is short and can miss the lowest arrangement, and the barriers have no image lowering or band bending", "the k-mesh is shifted to leave out the zone's centre, so states at a band's very edge aren't sampled; a negative barrier means that the Fermi level lies in the band, and its size is rough", "VASP supplied the band edges' small steps from the k-mesh to the true extrema, and the spin–orbit shift", "the two mixed elements' chemical potentials differ as the energies of formation of InP and AlP do, or as nearly as the contact allows", "InAlP₂ is an ordered crystal, which stands for the alloy with equal parts"], "caution": "Some of these results are doubtful; see the notes after them.", "electron_barrier_eV": 0.86, "hole_barrier_eV": 1.37, "hse06_band_gap_eV": 2.23, "interface_energy_J_per_m2": -0.1, "interface_energy_with_no_reservoir_J_per_m2": 0.55, "values_are": "means over the cells", "cells_without_a_result": 0, "barrier_standard_error_eV": 0.14, "barrier_standard_error_is": "from the 0.14 eV by which such a contact's cells usually scatter", "chemical_potentials_against_the_elements_eV": {"In": -0.36, "Al": -1.1, "P": -0.36, "Y": -0.96, "Si": -0.58}, "cells": [{"contact_face": "(11-20)", "contact_strains_percent": [-1.0, -3.6], "area_angstrom2": 91.3, "formula": "Al24In28P52Si32Y27", "electron_barrier_eV": 0.86, "hole_barrier_eV": 1.37, "interface_energy_J_per_m2": -0.1, "k_mesh": [4, 2, 1], "largest_force_eV_per_angstrom": 0.101, "relaxation_settled": true, "thickest_mixed_layer_angstrom": 0.0, "contact_atoms": 59, "contact_atoms_over_3.6_angstrom_from_the_semiconductors": 38, "structure_from_the_learned_potential": {"lattice_angstrom": [[8.024, 0.0, 0.0], [0.0, 11.384, 0.0], [-4.038, 3.955, 39.61]], "species": ["Si", "Si", "Si", "Si", "Si", "Si", "Si", "Si", "Si", "Si", "Y", "Y", "Y", "Y", "Y", "Y", "Y", "Y", "In", "In", "In", "In", "P", "P", "P", "P", "P", "P", "P", "P", "Al", "Al", "Al", "Al", "In", "In", "In", "In", "P", "P", "P", "P", "Al", "P", "Al", "P", "Al", "P", "Al", "P", "In", "In", "In", "In", "P", "P", "P", "P", "Al", "P", "Al", "P", "Al", "P", "Al", "P", "In", "In", "In", "In", "P", "P", "P", "P", "Al", "P", "Al", "P", "Al", "P", "Al", "P", "In", "In", "In", "In", "P", "P", "P", "P", "Al", "P", "Al", "P", "Al", "P", "Al", "P", "P", "P", "P", "P", "In", "In", "In", "In", "Al", "Al", "Al", "Al", "P", "P", "P", "P", "P", "P", "P", "P", "In", "In", "In", "In", "Y", "Y", "Y", "Y", "Y", "Y", "Y", "Si", "Si", "Si", "Si", "Si", "Si", "Si", "Si", "Si", "Si", "Y", "Y", "Y", "Y", "Y", "Y", "Si", "Si", "Si", "Si", "Si", "Si", "Si", "Si", "Si", "Si", "Y", "Y", "Y", "Y", "Y", "Y", "Si", "Si"], "cartesian_positions_angstrom": [[2.018, 6.052, -17.09], [6.03, 6.051, -17.172], [6.032, 9.902, -17.074], [2.019, 9.904, -17.032], [6.032, 4.192, -15.748], [2.02, 4.172, -15.722], [6.031, 0.366, -15.539], [2.018, 0.383, -15.514], [2.024, 7.942, -15.753], [6.036, 7.932, -15.815], [4.032, 2.35, -14.801], [8.031, 2.351, -14.8], [4.034, 9.746, -14.821], [8.032, 9.745, -14.821], [4.037, 6.08, -14.732], [8.031, 6.08, -14.731], [6.029, 11.548, -12.582], [2.017, 11.55, -12.578], [2.016, 3.247, -12.392], [6.027, 3.236, -12.377], [2.016, 7.89, -12.426], [6.03, 7.878, -12.427], [4.023, 4.788, -12.194], [8.029, 4.787, -12.194], [4.023, 9.877, -11.891], [0.009, 9.878, -11.891], [6.025, 1.357, -10.132], [2.014, 1.356, -10.131], [2.014, 6.993, -10.021], [6.026, 6.995, -10.019], [4.02, 5.716, -10.014], [0.007, 5.716, -10.014], [4.019, 11.36, -9.947], [0.008, 11.361, -9.946], [2.009, 8.531, -8.042], [6.021, 8.532, -8.041], [6.022, 2.846, -8.028], [2.01, 2.845, -8.029], [4.016, 4.383, -8.036], [0.005, 4.382, -8.036], [4.016, 10.074, -7.98], [0.004, 10.074, -7.98], [0.0, 0.0, -6.018], [6.018, 6.986, -6.018], [0.0, 5.692, -6.018], [6.018, 1.294, -6.018], [4.012, 0.0, -6.018], [2.006, 6.986, -6.018], [4.012, 5.692, -6.018], [2.006, 1.294, -6.018], [6.018, 8.538, -4.012], [6.018, 2.846, -4.012], [2.006, 8.538, -4.012], [2.006, 2.846, -4.012], [0.0, 10.09, -4.012], [0.0, 4.398, -4.012], [4.012, 10.09, -4.012], [4.012, 4.398, -4.012], [0.0, 0.0, -2.006], [6.018, 6.986, -2.006], [0.0, 5.692, -2.006], [6.018, 1.294, -2.006], [4.012, 0.0, -2.006], [2.006, 6.986, -2.006], [4.012, 5.692, -2.006], [2.006, 1.294, -2.006], [6.018, 8.538, 0.0], [6.018, 2.846, 0.0], [2.006, 8.538, 0.0], [2.006, 2.846, 0.0], [0.0, 10.09, 0.0], [0.0, 4.398, 0.0], [4.012, 10.09, 0.0], [4.012, 4.398, 0.0], [0.0, 0.0, 2.006], [6.018, 6.986, 2.006], [0.0, 5.692, 2.006], [6.018, 1.294, 2.006], [4.012, 0.0, 2.006], [2.006, 6.986, 2.006], [4.012, 5.692, 2.006], [2.006, 1.294, 2.006], [6.018, 8.538, 4.012], [6.018, 2.846, 4.012], [2.006, 8.538, 4.012], [2.006, 2.846, 4.012], [0.0, 10.09, 4.012], [0.0, 4.398, 4.012], [4.012, 10.09, 4.012], [4.012, 4.398, 4.012], [0.0, 0.0, 6.018], [6.018, 6.986, 6.018], [0.0, 5.692, 6.018], [6.018, 1.294, 6.018], [4.012, 0.0, 6.018], [2.006, 6.986, 6.018], [4.012, 5.692, 6.018], [2.006, 1.294, 6.018], [8.005, 4.367, 7.981], [4.022, 4.366, 7.981], [0.0, 10.098, 8.039], [4.004, 10.098, 8.038], [6.013, 8.575, 7.99], [2.001, 8.545, 8.023], [2.0, 2.835, 8.04], [6.012, 2.788, 8.097], [0.047, 5.664, 9.947], [3.956, 5.664, 9.946], [-0.001, 11.367, 10.077], [3.992, 11.368, 10.076], [2.002, 7.016, 10.044], [6.012, 7.031, 10.044], [1.997, 1.286, 10.019], [6.009, 1.276, 10.139], [0.055, 4.297, 11.918], [3.946, 4.304, 11.918], [3.888, 10.28, 12.186], [0.102, 10.275, 12.188], [1.996, 8.468, 12.181], [6.005, 8.918, 12.177], [2.004, 2.449, 12.291], [6.011, 2.502, 12.421], [6.015, 5.888, 12.469], [0.028, 0.49, 14.547], [3.958, 0.49, 14.548], [-0.009, 8.215, 14.608], [3.998, 8.213, 14.608], [3.97, 4.175, 14.695], [0.018, 4.17, 14.698], [6.007, 6.145, 15.39], [1.991, 6.18, 15.443], [6.004, 10.087, 15.628], [1.992, 10.081, 15.617], [1.995, 2.339, 15.682], [6.007, 0.873, 16.589], [6.006, 4.186, 16.82], [6.006, 8.078, 16.862], [1.993, 8.091, 16.882], [1.994, 4.321, 16.957], [3.996, 6.203, 17.884], [8.015, 6.201, 17.883], [4.035, 9.964, 17.967], [7.976, 9.964, 17.966], [3.984, 2.461, 18.039], [8.029, 2.463, 18.042], [6.006, 0.531, 18.997], [1.994, 0.485, 17.189], [6.005, 4.646, 19.243], [1.994, 4.593, 19.328], [6.007, 7.717, 19.293], [1.994, 7.892, 19.267], [6.006, 2.51, 20.238], [1.995, 2.33, 20.174], [6.004, 9.913, 20.189], [1.992, 10.181, 20.064], [4.016, 0.532, 21.377], [7.996, 0.533, 21.377], [3.999, 4.332, 21.452], [8.013, 4.332, 21.453], [3.987, 8.111, 21.436], [8.024, 8.111, 21.438], [6.003, 6.193, 22.495], [1.992, 6.193, 22.496]]}, "structure_relaxed_in_r2scan": {"lattice_angstrom": [[8.024, 0.0, 0.0], [0.0, 11.384, 0.0], [-4.039, 3.971, 39.57]], "species": ["Si", "Si", "Si", "Si", "Si", "Si", "Si", "Si", "Si", "Si", "Y", "Y", "Y", "Y", "Y", "Y", "Y", "Y", "In", "In", "In", "In", "P", "P", "P", "P", "P", "P", "P", "P", "Al", "Al", "Al", "Al", "In", "In", "In", "In", "P", "P", "P", "P", "Al", "P", "Al", "P", "Al", "P", "Al", "P", "In", "In", "In", "In", "P", "P", "P", "P", "Al", "P", "Al", "P", "Al", "P", "Al", "P", "In", "In", "In", "In", "P", "P", "P", "P", "Al", "P", "Al", "P", "Al", "P", "Al", "P", "In", "In", "In", "In", "P", "P", "P", "P", "Al", "P", "Al", "P", "Al", "P", "Al", "P", "P", "P", "P", "P", "In", "In", "In", "In", "Al", "Al", "Al", "Al", "P", "P", "P", "P", "P", "P", "P", "P", "In", "In", "In", "In", "Y", "Y", "Y", "Y", "Y", "Y", "Y", "Si", "Si", "Si", "Si", "Si", "Si", "Si", "Si", "Si", "Si", "Y", "Y", "Y", "Y", "Y", "Y", "Si", "Si", "Si", "Si", "Si", "Si", "Si", "Si", "Si", "Si", "Y", "Y", "Y", "Y", "Y", "Y", "Si", "Si"], "cartesian_positions_angstrom": [[2.023, 5.994, -17.074], [6.035, 6.008, -17.169], [6.034, 9.87, -17.072], [2.023, 9.882, -17.01], [6.034, 4.156, -15.725], [2.023, 4.135, -15.69], [6.034, 0.333, -15.551], [2.022, 0.35, -15.537], [2.023, 7.902, -15.794], [6.035, 7.902, -15.849], [4.034, 2.321, -14.785], [8.034, 2.321, -14.784], [4.039, 9.7, -14.793], [8.029, 9.699, -14.793], [4.042, 6.057, -14.765], [8.028, 6.057, -14.765], [6.031, 11.527, -12.553], [2.019, 11.531, -12.55], [2.02, 3.202, -12.369], [6.031, 3.198, -12.361], [2.017, 7.953, -12.44], [6.031, 7.947, -12.432], [4.026, 4.766, -12.213], [8.036, 4.766, -12.213], [4.024, 9.877, -11.872], [0.013, 9.878, -11.872], [6.028, 1.363, -10.1], [2.017, 1.36, -10.096], [2.015, 6.988, -10.034], [6.027, 6.988, -10.028], [4.021, 5.711, -10.041], [0.009, 5.711, -10.041], [4.022, 11.373, -9.94], [0.011, 11.373, -9.94], [2.011, 8.528, -8.052], [6.023, 8.529, -8.049], [6.023, 2.863, -8.017], [2.011, 2.863, -8.017], [4.017, 4.394, -8.038], [0.005, 4.394, -8.038], [4.017, 10.072, -7.98], [0.006, 10.073, -7.98], [0.0, 0.0, -6.018], [6.018, 6.986, -6.018], [0.0, 5.692, -6.018], [6.018, 1.294, -6.018], [4.012, 0.0, -6.018], [2.006, 6.986, -6.018], [4.012, 5.692, -6.018], [2.006, 1.294, -6.018], [6.018, 8.538, -4.012], [6.018, 2.846, -4.012], [2.006, 8.538, -4.012], [2.006, 2.846, -4.012], [0.0, 10.09, -4.012], [0.0, 4.398, -4.012], [4.012, 10.09, -4.012], [4.012, 4.398, -4.012], [0.0, 0.0, -2.006], [6.018, 6.986, -2.006], [0.0, 5.692, -2.006], [6.018, 1.294, -2.006], [4.012, 0.0, -2.006], [2.006, 6.986, -2.006], [4.012, 5.692, -2.006], [2.006, 1.294, -2.006], [6.018, 8.538, 0.0], [6.018, 2.846, 0.0], [2.006, 8.538, 0.0], [2.006, 2.846, 0.0], [0.0, 10.09, 0.0], [0.0, 4.398, 0.0], [4.012, 10.09, 0.0], [4.012, 4.398, 0.0], [0.0, 0.0, 2.006], [6.018, 6.986, 2.006], [0.0, 5.692, 2.006], [6.018, 1.294, 2.006], [4.012, 0.0, 2.006], [2.006, 6.986, 2.006], [4.012, 5.692, 2.006], [2.006, 1.294, 2.006], [6.018, 8.538, 4.012], [6.018, 2.846, 4.012], [2.006, 8.538, 4.012], [2.006, 2.846, 4.012], [0.0, 10.09, 4.012], [0.0, 4.398, 4.012], [4.012, 10.09, 4.012], [4.012, 4.398, 4.012], [0.0, 0.0, 6.018], [6.018, 6.986, 6.018], [0.0, 5.692, 6.018], [6.018, 1.294, 6.018], [4.012, 0.0, 6.018], [2.006, 6.986, 6.018], [4.012, 5.692, 6.018], [2.006, 1.294, 6.018], [8.005, 4.366, 7.979], [4.025, 4.366, 7.979], [0.007, 10.101, 8.04], [3.999, 10.1, 8.04], [6.015, 8.583, 7.993], [2.003, 8.539, 8.029], [2.003, 2.84, 8.041], [6.015, 2.79, 8.096], [0.041, 5.665, 9.943], [3.964, 5.666, 9.942], [0.006, 11.377, 10.076], [3.995, 11.376, 10.076], [2.002, 7.005, 10.041], [6.014, 7.041, 10.05], [2.001, 1.299, 10.03], [6.012, 1.283, 10.133], [0.042, 4.295, 11.916], [3.959, 4.296, 11.916], [3.886, 10.284, 12.176], [0.11, 10.284, 12.176], [1.998, 8.458, 12.174], [6.01, 8.941, 12.196], [2.002, 2.486, 12.308], [6.012, 2.52, 12.414], [6.011, 5.895, 12.468], [0.029, 0.484, 14.582], [3.964, 0.484, 14.581], [0.019, 8.192, 14.617], [3.975, 8.192, 14.617], [3.951, 4.176, 14.711], [0.042, 4.176, 14.711], [6.008, 6.151, 15.463], [1.997, 6.168, 15.549], [6.009, 10.016, 15.536], [1.997, 10.069, 15.629], [1.997, 2.32, 15.677], [6.008, 0.69, 16.632], [6.008, 4.189, 16.816], [6.008, 8.08, 16.849], [1.996, 8.111, 16.882], [1.996, 4.28, 16.976], [3.984, 6.185, 17.887], [8.032, 6.185, 17.887], [4.064, 9.976, 17.949], [7.951, 9.976, 17.949], [4.007, 2.451, 18.033], [8.009, 2.45, 18.033], [6.007, 0.519, 19.02], [1.996, 0.48, 17.181], [6.007, 4.63, 19.235], [1.996, 4.568, 19.351], [6.008, 7.739, 19.273], [1.996, 7.948, 19.254], [6.008, 2.525, 20.218], [1.996, 2.296, 20.122], [6.008, 9.892, 20.164], [1.996, 10.224, 20.013], [4.038, 0.515, 21.364], [7.977, 0.515, 21.364], [4.005, 4.295, 21.496], [8.009, 4.295, 21.496], [3.989, 8.125, 21.429], [8.025, 8.125, 21.43], [6.007, 6.185, 22.482], [1.995, 6.182, 22.473]]}}], "notes_on_the_results": {"notes": ["a negative interface energy may mean that the two crystals gain by reacting, or may come from where a free chemical potential was put in its range. The barrier is that of the arrangements found, and another search could give a different one", "the search could add or remove atoms at the chemical potentials given, as if from a reservoir, and the interface energy includes what that gained; had the two crystals been their only source, with pure elements left over or the alloy's proportions shifted, the same cells would give 0.55 J/m², or less if those elements reacted in turn"]}, "run_times": ["structure search with the learned potential PET-MAD (163 atoms): 875 s on 16 vCPUs (AMD EPYC).", "r²SCAN relaxation in our DFT code (163 atoms): 131 s on 16 vCPUs (AMD EPYC).", "r²SCAN single point in our DFT code (163 atoms): 311 s on 16 vCPUs (AMD EPYC)."]}